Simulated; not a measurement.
{"formula": "Sc6IrGa5", "space_group": "Cmmm", "property": "plasma frequency and Fermi velocity", "method": {"name": "r²SCAN", "program": "The DFT code and BoltzTraP2 26.3.1", "known_error": "In our tests on 28 metals, its plasma frequencies missed the measured ones by 13% in the median and were mostly too high, most of all in the magnets Fe and FeSn, at 1.7 and 2.6 times the measured."}, "notes": ["BoltzTraP2 interpolated the bands from 7476 irreducible k-points. The sums over the Fermi surface are at 300 K, without spin–orbit coupling. The plasma frequency is Drude's, unscreened. All electrons are taken to have one mean free path λ, which isn't calculated. Correlations that make electrons heavier are left out."], "values": {"plasma_frequency_eV": 2.55, "rms_fermi_velocity_1e5_m_per_s": 3.83, "resistivity_times_mean_free_path_1e-16_ohm_m2": 34.2, "lowest_plasma_frequency_eV": 2.43, "highest_plasma_frequency_eV": 2.61, "resistivity_times_mean_free_path_along_best_axis_1e-16_ohm_m2": 31.3, "resistivity_times_mean_free_path_along_worst_axis_1e-16_ohm_m2": 40.2}, "structure": {"cell": {"a": 4.704, "b": 14.105, "c": 6.598}, "sites": [["Sc", "4k", 0, 0, 0.2481], ["Sc", "8n", 0, 0.3368, 0.2455], ["Ir", "2b", 0.5, 0, 0], ["Ga", "2c", 0.5, 0, 0.5], ["Ga", "4i", 0, 0.1658, 0], ["Ga", "4j", 0, 0.1706, 0.5]], "relaxed_in": "r²SCAN", "starting_structure": "a calculated one from the Alexandria database"}, "ground_state": {"method": "r²SCAN", "program": "dft", "energy_above_hull_meV_per_atom": 35, "magnetic_order": "none"}, "notes_on_the_results": {"notes": ["The plasma frequency is 2.61 eV along a, 2.60 along c and 2.43 along b, with a root mean square of 2.55. On their own k-mesh, these sums have 0.31 states per eV and atom at the Fermi level.", "The resistivity times λ is 31.3 × 10⁻¹⁶ Ω m² along c, 32.3 along a and 40.2 along b, with a harmonic mean of 34.2."]}, "run_times": {"this_property": ["r²SCAN single point with band energies, 15 runs (12 atoms, 192 k-points): from 12 s (bands at 70 k-points) to 59 s (bands at 1,869 k-points) on 16 vCPUs (AMD EPYC), summing to 8.0 min.", "BoltzTraP2, band interpolation and Boltzmann transport, 5 runs (12 atoms, 6 bands): from 3 s (70 irreducible k-points) to 51 s (2,800 irreducible k-points) on 4 vCPUs (AMD EPYC), summing to 73 s.", "BoltzTraP2, band interpolation and Boltzmann transport (12 atoms, 6 bands, 7,476 irreducible k-points): 3.0 min on 32 vCPUs (AMD EPYC).", "Together these used 3.8 vCPU-hours."]}}